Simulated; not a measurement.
{"formula": "CaScPd6", "space_group": "P4/mmm", "property": "optical response and colour of a metal", "method": {"name": "r²SCAN", "program": "dft", "known_error": "In our tests on 21 metals, its reflectance near 633 nm missed the measured one by 4 percentage points in the median, but by 19 to 28 in copper, TiN and AuAl₂, and in an earlier test by 38 in VN."}, "notes": ["The spectrum is that of independent particles, without local fields or spin–orbit coupling. The free electrons' damping isn't calculated, but taken as 0.1 eV. The transitions between bands are smeared by 0.1 eV, and their lifetimes, which would smooth peaks and dips, are left out.", "A reflectance is a flat surface's at normal incidence, and the colour is that of its mirror reflection in daylight. They and ε are means over polarisations. The film is free-standing and has that mean ε, and the sunlight is AM1.5G. The sphere is far smaller than the wavelength, and a value for a range is a mean over photon energy.", "The lowest plasmon is taken as the first energy at which ε₁ rises through zero with an ε₂ under 2, or under 5 if that zero is sharp. The strongest peak of energy loss can lie far higher. Over 8 eV ε₁ often grazes zero, so the plasmon can be many eV wide, and another zero could have counted. Its energy hasn't been tested against measurement."], "values": {"unscreened_plasma_energy_of_free_electrons_eV": 4.33, "least_unscreened_plasma_energy_over_polarisations_eV": 4.25, "polarisation_of_plasmon_and_onset": "none, as they are those of the mean ε", "lowest_plasmon_eV": 9.03, "interband_onset_eV": null, "reflectance_percent": {"450 nm": 60, "550 nm": 55, "633 nm": 48, "650 nm": 49}, "permittivity_at_633_nm": {"ε1": 7.5, "ε2": 19}, "interband_ε2": {"0.5 eV": 23, "0.75 eV": 8.7, "1 eV": 20, "1.25 eV": 17, "1.5 eV": 16, "2 eV": 18, "3 eV": 12, "5 eV": 6.9}, "colour_CIELAB": {"L*": 78, "a*": -5, "b*": -5, "C*": 7}, "sunlight_absorbed_by_an_opaque_piece_percent": 46, "daylight_through_a_10_nm_film_percent": 18, "width_of_hyperbolic_range_eV": 0.0, "absorption_of_a_small_sphere_in_water_um2_per_um3": {"400 to 700 nm": 13, "700 to 1350 nm": 6.1}, "mean_interband_ε2_from_800_to_2500_nm": 15}, "structure": {"cell": {"a": 4.042, "c": 8.037}, "sites": [["Ca", "1a", 0, 0, 0], ["Sc", "1b", 0, 0, 0.5], ["Pd", "1c", 0.5, 0.5, 0], ["Pd", "1d", 0.5, 0.5, 0.5], ["Pd", "4i", 0, 0.5, 0.2622]], "relaxed_in": "r²SCAN", "starting_structure": "a calculated one, made by putting other elements into a structure from the Materials Project or the Crystallography Open Database and relaxing it with the learned potential PET-OMat"}, "ground_state": {"method": "r²SCAN", "program": "dft", "energy_above_hull_meV_per_atom": 25, "magnetic_order": "none"}, "notes_on_the_results": {"notes": ["The free electrons' plasma energy is 4.33 eV (4.2 across c and 4.5 along c). The mean ε₁ first rises through zero at 0.88 eV, but with an ε₂ of 16 that is too damped to count as a plasmon. The lowest zero that is sharp, or has little loss, is the plasmon at 9.03 eV.", "Up to 8 eV, the mean ε₂ of the transitions between bands has local peaks of 21 at 1.1 eV and 29 at 2.4 eV. It is already over 1 at 0.3 eV, the lowest energy that is looked at, so no onset is given. A clear window, in which it stays under 1 just above the plasmon, is looked for only where the plasmon lies under 5 eV.", "Between 0.5 and 5 eV, a small sphere of it in water absorbs with its most prominent peak at 2.00 eV, where its cross-section for each volume is 8.2 μm² per μm³ and ε is 8.2 + 18i. By 5 eV that cross-section has risen further, to 76. The sphere's plasmon needs ε₁ near −3.5 and a small ε₂.", "From 3.15 eV to 3.49 eV, ε₁ is negative for one polarisation and positive for another, and that is the widest of several such stretches. But to count as hyperbolic it has to be larger in size than ε₂ in both, and no such range is 0.05 eV wide. Within that stretch it comes nearest at 3.24 eV, where ε is −1.4 + 11i across c and 0.79 + 11i along c."]}, "run_times": {"this_property": ["r²SCAN single point with independent-particle optics (8 atoms, 486 k-points, 146 bands, k·p interpolation between the k-points): 2.2 min on 4 vCPUs (AMD EPYC)."]}}